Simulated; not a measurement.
{"material": "amorphous As₃₀Ge₁₅Sb₁₃Te₄₂", "family": "selector and phase-change alloys", "design": {"base": "Te", "second": "Ge", "second_percent": 15, "third": "As", "third_percent": 30, "fourth": "Sb", "fourth_percent": 13}, "nominal_atomic_percent": {"As": 30.0, "Ge": 15.0, "Sb": 13.0, "Te": 42.0}, "method": "One cell of this glass, which learned potentials quenched from the melt and DFT then relaxed. One cell's values scatter about the glass's. The melts were cooled under a load, which was chosen to bring six trial glasses near their measured densities. So fast a quench leaves more disorder than a real glass has, and the composition may really crystallise or unmix. VASP then calculated the cells in r²SCAN+rVV10 at one k-point, without spin. A cell counts as relaxed if no force is over 0.15 eV/Å. A learned potential proposes how the ions follow a strain or a field, and directions in which it slides are pinned. That can leave one cell's modulus a fifth too high. The moduli are Voigt's averages, an upper bound. Neighbours are counted within 0.4 Å of the sum of their covalent radii but not across four-membered rings, and their means are over the atoms. The mean bond length averages each kind of bond's median. The formation energy is from the elements' crystals and molecules, whose runs had their own cutoff and k-meshes, with no correction. The electrons' responses are plain r²SCAN's. The spectrum is of independent electrons on a finer mesh, with the empty bands raised by HSE06's shift. Tauc's line is fitted where α is 100,000 to 400,000 per cm. The index is at 1550 nm, from that spectrum alone. The index leaves out the defects' absorption, below the Tauc gap or under 0.25 eV in r²SCAN. A nearly gapless cell's index can be a fifth from the others'.", "check_against_measurements": {"summary": "Against measurements on chalcogenide films and glasses, this method's mean error, and its root-mean-square error in a change, were: density 3% low and 4% (32 cases, and 1 with no value); Young's modulus 14% low and 20% (32 cases); index 7% high and 11% (18 cases); dielectric constant κ 4% high and 24% (8 cases, and 2 with no value); Tauc gap 22% low and 29% (27 cases). Over amorphous materials of all sorts, they were 1% high and 2% for 50 bond lengths, and 1% high and 13% for 53 coordination numbers. Between like materials the Tauc gap did no better than predicting no change. There were too few cases to judge dielectric constant κ. No formation energy or thermal conductivity was compared.", "properties": {"density": {"bar": "met", "least_change_taken_as_resolved": "10%"}, "Young's modulus": {"bar": "missed, with an error in a change of 20%, against a bar of 13% and 44% for predicting no change", "least_change_taken_as_resolved": "22%"}, "refractive index": {"bar": "missed, with an error in a change of 11%, against a bar of 3.5% and 22% for predicting no change", "least_change_taken_as_resolved": "13%"}, "mean bond length": {"bar": "missed, with an error in a change of 2.7% among films, against a bar of 2% and 22% for predicting no change", "least_change_taken_as_resolved": "4%"}, "mean coordination number": {"bar": "missed, with an error in a change of 13% (15% among films), against a bar of 10% and 69% for predicting no change", "least_change_taken_as_resolved": "17%"}}, "failed": {"Tauc gap, between like materials": "an error in a change of 29%, against a bar of 9% and 24% for predicting no change"}}, "atoms_in_the_cell": {"As": 31, "Ge": 15, "Sb": 13, "Te": 43}, "density_g_per_cm3": 5.479, "youngs_modulus_gpa": 24.195, "mean_coordination": 2.863, "mean_bond_length_angstrom": 2.681, "formation_energy_ev_per_atom": 0.064, "static_dielectric_constant": 29.057, "refractive_index": 4.69, "tauc_gap_ev": 0.61, "bulk_modulus_gpa": 20.102, "shear_modulus_gpa": 9.31, "electronic_dielectric_constant": 17.027, "hse06_gap_between_levels_at_gamma_ev": 0.714, "failures": [], "structure_from_the_learned_potential": {"cubic_cell_side_angstrom": 14.668, "positions_angstrom": {"As": [[14.506, 1.695, 8.5], [2.876, 10.325, 5.605], [11.245, 6.615, 6.399], [4.861, 10.537, 1.608], [4.285, 4.468, 10.009], [12.936, 4.803, 6.769], [6.403, 14.364, 0.693], [2.707, 7.326, 11.502], [8.272, 13.5, 2.052], [0.694, 4.269, 11.263], [8.803, 13.526, 11.923], [2.713, 0.196, 2.008], [7.243, 12.33, 4.01], [0.018, 12.616, 8.345], [5.738, 3.958, 5.912], [5.306, 9.392, 9.171], [7.057, 10.244, 2.705], [10.582, 10.901, 2.548], [4.204, 5.852, 7.933], [13.458, 2.91, 10.429], [9.552, 11.762, 4.637], [5.765, 6.531, 1.455], [0.663, 14.462, 9.858], [11.362, 2.961, 6.35], [13.7, 7.078, 13.947], [3.378, 4.412, 3.425], [8.629, 11.287, 1.0], [4.46, 5.695, 12.146], [3.45, 3.035, 5.488], [8.883, 1.312, 12.236], [12.097, 13.693, 6.19]], "Ge": [[1.23, 10.9, 9.685], [9.406, 4.441, 0.745], [4.116, 8.214, 2.1], [10.754, 0.006, 4.262], [6.276, 2.311, 7.695], [12.463, 4.769, 9.154], [2.224, 2.875, 9.791], [7.905, 1.448, 14.463], [14.33, 12.496, 13.214], [6.454, 8.687, 5.629], [1.783, 10.232, 13.948], [12.31, 1.025, 7.558], [11.869, 6.939, 12.262], [3.577, 11.473, 3.479], [3.359, 7.856, 9.159]], "Sb": [[9.171, 4.293, 3.584], [6.944, 8.219, 14.386], [14.089, 12.619, 4.583], [5.663, 13.647, 9.47], [9.918, 8.875, 9.336], [0.167, 8.89, 2.82], [10.057, 12.46, 7.877], [0.88, 3.986, 0.657], [9.378, 8.182, 3.203], [11.374, 1.05, 13.356], [3.666, 11.598, 10.741], [7.162, 6.395, 3.796], [6.523, 12.801, 13.189]], "Te": [[13.231, 9.945, 5.05], [3.384, 7.838, 4.612], [9.907, 4.688, 9.701], [6.819, 6.861, 11.848], [14.394, 1.372, 0.938], [10.129, 8.882, 12.15], [0.656, 0.898, 3.512], [2.364, 12.987, 12.949], [2.156, 7.525, 0.549], [3.8, 2.573, 1.571], [12.847, 4.985, 0.581], [12.302, 2.288, 4.023], [13.193, 13.916, 11.253], [5.115, 10.903, 6.982], [8.148, 11.019, 9.796], [6.955, 2.256, 4.24], [12.933, 9.184, 0.678], [4.252, 0.674, 7.783], [5.428, 0.382, 11.872], [10.768, 4.542, 12.446], [10.091, 1.664, 1.216], [9.077, 9.545, 5.993], [8.924, 5.373, 6.669], [12.093, 13.189, 2.339], [1.937, 2.262, 12.414], [8.378, 1.107, 6.645], [14.522, 10.106, 11.83], [3.992, 9.331, 12.642], [6.919, 7.432, 8.035], [13.229, 7.092, 10.027], [6.708, 3.524, 9.967], [0.78, 4.786, 3.346], [10.244, 0.412, 9.139], [10.746, 12.924, 13.621], [6.901, 3.802, 0.063], [1.262, 11.511, 2.187], [1.989, 4.66, 6.971], [4.308, 13.958, 3.887], [12.009, 10.697, 8.799], [1.221, 8.834, 8.049], [11.555, 6.395, 3.78], [1.806, 13.169, 6.516], [9.538, 7.374, 0.435]]}}, "structure_relaxed_by_dft": {"cubic_cell_side_angstrom": 14.7, "positions_angstrom": {"As": [[14.53, 1.76, 8.512], [2.945, 10.347, 5.603], [11.299, 6.669, 6.336], [4.928, 10.589, 1.572], [4.215, 4.423, 10.251], [12.963, 4.829, 6.729], [6.568, 14.266, 0.579], [2.811, 7.467, 11.694], [8.467, 13.491, 1.95], [0.491, 4.255, 11.41], [9.167, 13.236, 12.011], [2.796, 0.293, 2.087], [7.402, 12.402, 3.986], [14.637, 12.703, 8.33], [5.561, 4.15, 6.077], [5.356, 9.43, 9.198], [7.128, 10.31, 2.699], [10.745, 10.905, 2.528], [4.085, 5.778, 8.164], [13.351, 2.934, 10.419], [9.7, 11.716, 4.648], [5.721, 6.442, 1.438], [0.549, 14.532, 9.896], [11.396, 2.983, 6.261], [13.756, 7.036, 13.936], [3.224, 4.576, 3.509], [8.779, 11.246, 0.977], [4.488, 5.756, 12.312], [3.302, 3.199, 5.579], [9.059, 1.008, 12.053], [12.179, 13.771, 6.175]], "Ge": [[1.259, 11.039, 9.671], [8.549, 4.204, 1.142], [4.164, 8.256, 2.065], [10.782, 0.029, 4.27], [6.156, 2.402, 7.78], [12.413, 4.82, 9.114], [2.137, 2.83, 10.079], [8.032, 1.292, 14.269], [14.459, 12.482, 13.229], [6.525, 8.806, 5.575], [2.025, 10.25, 14.004], [12.379, 1.101, 7.511], [11.941, 7.026, 12.221], [3.625, 11.516, 3.464], [3.379, 7.913, 9.276]], "Sb": [[8.869, 4.221, 3.91], [7.109, 8.008, 14.406], [14.233, 12.63, 4.591], [5.511, 13.684, 9.315], [9.808, 9.074, 9.571], [0.166, 8.811, 2.856], [10.115, 12.621, 7.691], [0.805, 3.926, 0.674], [9.445, 8.067, 3.027], [11.61, 1.061, 13.244], [3.685, 11.747, 10.704], [7.09, 6.51, 3.784], [6.726, 12.69, 13.11]], "Te": [[13.347, 9.962, 5.125], [3.42, 7.892, 4.607], [9.875, 4.702, 9.738], [6.875, 6.778, 11.846], [14.391, 1.282, 1.057], [10.32, 9.089, 12.405], [0.731, 0.928, 3.626], [2.472, 13.08, 12.905], [2.13, 7.584, 0.596], [3.749, 2.735, 1.66], [12.779, 4.965, 0.514], [12.413, 2.213, 3.994], [13.104, 13.797, 11.247], [5.203, 10.979, 6.981], [7.982, 11.219, 9.57], [6.655, 2.393, 4.323], [12.97, 9.112, 0.672], [4.058, 0.819, 7.812], [5.809, 0.36, 11.791], [10.934, 4.565, 12.356], [10.149, 2.004, 1.04], [9.216, 9.421, 5.834], [8.996, 5.446, 6.713], [12.171, 13.217, 2.375], [1.551, 2.142, 12.6], [8.288, 1.186, 6.743], [0.074, 10.11, 11.884], [4.312, 9.324, 12.769], [6.889, 7.56, 8.021], [13.208, 7.189, 9.936], [6.649, 3.447, 10.132], [0.594, 4.858, 3.352], [10.234, 0.519, 9.056], [10.923, 13.054, 14.004], [6.704, 3.522, 14.091], [1.273, 11.51, 2.222], [1.873, 4.821, 7.113], [4.424, 13.987, 3.907], [11.928, 10.799, 8.791], [1.307, 8.939, 8.064], [11.592, 6.344, 3.737], [1.789, 13.229, 6.55], [9.565, 6.599, 0.375]]}}, "run_times": ["melt and quench on a learned NEP in LAMMPS, and an anneal on PET-MAD-S 1.6, 6 runs (98 to 102 atoms): 833 to 956 s each on 4 vCPUs (AMD EPYC).", "r²SCAN+rVV10 relaxation in VASP, 6 runs (98 to 102 atoms): 695 to 1,031 s each on 16 vCPUs (AMD EPYC, Intel Xeon).", "r²SCAN response to a field in VASP, 4 runs (98 to 102 atoms): 1,683 to 10,048 s each on 16 vCPUs (AMD EPYC, Intel Xeon).", "r²SCAN+rVV10 force constants in VASP, 3 runs (98 to 102 atoms): 656 to 1,275 s each on 16 vCPUs (AMD EPYC).", "r²SCAN+rVV10 elastic constants in VASP, 6 runs (98 to 102 atoms): 609 to 1,446 s each on 16 vCPUs (AMD EPYC, Intel Xeon).", "HSE06 levels in VASP, 4 runs (98 to 102 atoms): 184 to 225 s each on 16 vCPUs (AMD EPYC, Intel Xeon).", "r²SCAN optical spectrum in VASP, 4 runs (98 to 102 atoms): 418 to 759 s each on 16 vCPUs (AMD EPYC, Intel Xeon)."]}